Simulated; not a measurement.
{"formula": "Nb6FeCu", "space_group": "I4/mmm", "property": "orbital make-up of the electronic states", "method": {"name": "r²SCAN, with Löwdin's projections of the states", "program": "our DFT code", "known_error": "In our tests on 61 crystals, our DFT code and VASP agreed within 0.05 eV on a centre and 1 point on a share nine times in ten, but another choice of orbitals often changes a share by 10 to 60% of itself, and typically moves a centre by 0.1 eV, or by 0.3 for an early metal's d and 0.7 for a metal's p."}, "notes": ["Our DFT code projects the states on free atoms' orbitals, made orthogonal by Löwdin's method, and our own script averages over energy, so counts and shares are approximate.", "A shell's centre is the mean energy of the middle 80% of its filled states, over all its element's atoms, and its marks are the means around their 10% and 90% points. Its count includes its share of the bonds, so a formally empty shell has one too.", "Energies are from the Fermi level, and states are counted down to −12 eV, or −17 for Nb 4d. A shell may have gaps between its marks, so its centre is a mean and needn't be a level. Weight in a distant band can pull a mark far out, and the centre too.", "Densities of states are of both spins, and are converged to about 5%, except beside narrow peaks and in dips. Those at the Fermi level are averaged over about 0.1 eV, so beside a steep edge they take in its tail.", "The rest of the states lies in shells that aren't named, such as most elements' outer s, or in no orbital, as between the atoms. Most metals' empty p shells aren't projected on, so their neighbours' counts and shares take in part of that weight.", "The remaining notes are on the crystal's structure and ground state.", "r²SCAN puts the magnetic metals Cr, Fe and Co too low in energy beside many of their compounds, so one that has been made can seem unstable, most of all where that element is among its competing phases.", "r²SCAN can give a metal moments that are too large, or that the real one lacks, and can choose the wrong order."], "structure": {"cell": {"a": 4.642, "c": 12.273}, "sites": [["Nb", "4e", 0, 0, 0.248], ["Nb", "8g", 0, 0.5, 0.1202], ["Fe", "2a", 0, 0, 0], ["Cu", "2b", 0, 0, 0.5]], "relaxed_in": "r²SCAN", "starting_structure": "a calculated one from the Alexandria database"}, "values": {"filled_shells": {"Nb 4d": {"electrons_per_atom": 4.3, "centre_eV": -1.94, "lower_mark_eV": -3.9, "upper_mark_eV": -0.5}, "Fe 3d": {"electrons_per_atom": 6.7, "centre_eV": -2.28, "lower_mark_eV": -3.7, "upper_mark_eV": -0.5}, "Cu 3d": {"electrons_per_atom": 9.6, "centre_eV": -3.44, "lower_mark_eV": -4.0, "upper_mark_eV": -2.0}}, "states_at_the_fermi_level_per_eV_per_atom": 0.96, "mean_states_per_eV_per_atom_in_ranges_from_the_fermi_level": {"−1.5 to 0 eV": 1.23, "−0.3 to 0 eV": 1.01, "0 to 0.3 eV": 0.97, "0 to 1.5 eV": 0.78}, "shares_at_the_fermi_level_percent": {"Nb 4d": 71, "Fe 3d": 11, "Cu 3d": 3, "the rest": 15}, "states_at_the_fermi_level_per_eV_per_atom_of_its_element": {"Nb 4d": 0.91, "Fe 3d": 0.87, "Cu 3d": 0.23}}, "ground_state": {"method": "r²SCAN", "program": "our DFT code", "energy_above_hull_meV_per_atom": 96, "magnetic_order": "antiferromagnetic"}, "notes_on_the_results": {"notes": ["Within 1.5 eV of the Fermi level the density of states, per eV and atom and averaged over about 0.1 eV, is highest (1.62) at −1.05 eV. Within 1.5 eV of the Fermi level it is lowest (0.37) at +0.80 eV."]}, "run_times": {"this_property": ["Our DFT code, r²SCAN single point with density of states (16 atoms, 192 k-points, 1,176-point k-mesh for the density of states, spin-polarised): 54 s on 16 vCPUs (AMD EPYC)."]}}